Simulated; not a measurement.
{"formula": "KMo3O6(PO4)2", "space_group": "P2_1/m", "property": "electric field gradients and quadrupole couplings", "method": {"name": "r²SCAN+U (U = 2.7 eV on Mo)", "program": "dft", "known_error": "In our tests on 74 crystals, none a known magnet or with a U, 83 quadrupole couplings lay typically 10% from the measured ones, but small ones can be far off, and in four salts with nearly degenerate d orbitals Fe's Mössbauer splittings were mostly 1.6 to 3 times too large."}, "notes": ["The gradients are for atoms at rest. Vzz is the tensor's principal value of largest size. A coupling is the size of eQVzz/h, for the isotope's tabulated quadrupole moment Q (Stone, IAEA, INDC(NDS)-0833, 2021). A site's number counts its element's sites in the structure's order.", "The gradients are those of the magnetic state, whose order, uneven filling of the orbitals or slight distortion can give a site a gradient or an asymmetry that the structure's symmetry forbids. Where it makes a site's atoms differ, the largest is given. An NQR line leaves out the hyperfine field of that order, which would split it.", "The remaining notes are on the crystal's structure and ground state.", "The gap in r²SCAN+U may be too narrow, but a U on Mo or W can also open a gap in a crystal that is really a metal.", "r²SCAN+U can choose the wrong magnetic order, or give one to a crystal that really has none.", "A U can give moments to a compound with one d electron that really has none, as it does the metal SrVO₃, and VO₂, whose ions really pair."], "caution": "Some of these results are doubtful; see the notes after them.", "structure": {"cell": {"a": 8.719, "b": 6.411, "c": 10.644, "beta": 111.52}, "sites": [["K", "2e", 0.0133, 0.25, 0.2485], ["Mo", "2e", 0.3405, 0.25, 0.8781], ["Mo", "2e", 0.7339, 0.25, 0.5084], ["Mo", "2e", 0.747, 0.25, 0.83], ["P", "2e", 0.3538, 0.25, 0.5634], ["P", "2e", 0.3887, 0.25, 0.1992], ["O", "2e", 0.2902, 0.25, 0.6796], ["O", "2e", 0.4517, 0.25, 0.0821], ["O", "2e", 0.5356, 0.25, 0.3323], ["O", "2e", 0.5419, 0.25, 0.6154], ["O", "2e", 0.5675, 0.25, 0.8853], ["O", "2e", 0.8494, 0.25, 0.7047], ["O", "2e", 0.888, 0.25, 0.4508], ["O", "2e", 0.9131, 0.25, 0.9733], ["O", "4f", 0.2255, 0.0344, 0.872], ["O", "4f", 0.2769, 0.0601, 0.1895], ["O", "4f", 0.2832, 0.0605, 0.4724]], "relaxed_in": "r²SCAN+U (U = 2.7 eV on Mo)", "starting_structure": "a measured one from the Crystallography Open Database"}, "values": {"sites": {"K": {"Vzz_1e21_V_per_m2": 1.33, "asymmetry": 0.75, "Vzz_axis": "along b", "isotope": "39K", "quadrupole_coupling_size_MHz": 1.94, "highest_NQR_line_MHz": 1.06}, "Mo1": {"Vzz_1e21_V_per_m2": -12.0, "asymmetry": 0.74, "isotope": "95Mo", "quadrupole_coupling_size_MHz": 6.37, "highest_NQR_line_MHz": 1.76}, "Mo2": {"Vzz_1e21_V_per_m2": 12.4, "asymmetry": 0.06, "isotope": "95Mo", "quadrupole_coupling_size_MHz": 6.58, "highest_NQR_line_MHz": 1.97}, "Mo3": {"Vzz_1e21_V_per_m2": -17.0, "asymmetry": 0.42, "isotope": "95Mo", "quadrupole_coupling_size_MHz": 9.06, "highest_NQR_line_MHz": 2.63}, "P1": {"Vzz_1e21_V_per_m2": 1.03, "asymmetry": 0.38}, "P2": {"Vzz_1e21_V_per_m2": 0.93, "asymmetry": 0.94}, "O1": {"Vzz_1e21_V_per_m2": 10.4, "asymmetry": 0.1, "isotope": "17O", "quadrupole_coupling_size_MHz": 6.43, "highest_NQR_line_MHz": 1.93}, "O2": {"Vzz_1e21_V_per_m2": 10.1, "asymmetry": 0.13, "isotope": "17O", "quadrupole_coupling_size_MHz": 6.26, "highest_NQR_line_MHz": 1.87}, "O3": {"Vzz_1e21_V_per_m2": 11.6, "asymmetry": 0.03, "isotope": "17O", "quadrupole_coupling_size_MHz": 7.15, "highest_NQR_line_MHz": 2.15}, "O4": {"Vzz_1e21_V_per_m2": 8.77, "asymmetry": 0.5, "isotope": "17O", "quadrupole_coupling_size_MHz": 5.43, "highest_NQR_line_MHz": 1.56}, "O5": {"Vzz_1e21_V_per_m2": 5.07, "asymmetry": 0.44, "isotope": "17O", "quadrupole_coupling_size_MHz": 3.14, "highest_NQR_line_MHz": 0.909}, "O6": {"Vzz_1e21_V_per_m2": -2.79, "asymmetry": 0.67, "isotope": "17O", "quadrupole_coupling_size_MHz": 1.73, "highest_NQR_line_MHz": 0.482}, "O7": {"Vzz_1e21_V_per_m2": -3.05, "asymmetry": 0.05, "isotope": "17O", "quadrupole_coupling_size_MHz": 1.89, "highest_NQR_line_MHz": 0.566}, "O8": {"Vzz_1e21_V_per_m2": 3.97, "asymmetry": 0.22, "isotope": "17O", "quadrupole_coupling_size_MHz": 2.46, "highest_NQR_line_MHz": 0.73}, "O9": {"Vzz_1e21_V_per_m2": 5.06, "asymmetry": 0.99, "isotope": "17O", "quadrupole_coupling_size_MHz": 3.13, "highest_NQR_line_MHz": 0.829}, "O10": {"Vzz_1e21_V_per_m2": 10.8, "asymmetry": 0.21, "isotope": "17O", "quadrupole_coupling_size_MHz": 6.7, "highest_NQR_line_MHz": 1.99}, "O11": {"Vzz_1e21_V_per_m2": 10.0, "asymmetry": 0.18, "isotope": "17O", "quadrupole_coupling_size_MHz": 6.19, "highest_NQR_line_MHz": 1.85}}}, "ground_state": {"method": "r²SCAN+U", "program": "dft", "energy_above_hull_meV_per_atom": 0, "magnetic_order": "ferromagnetic", "kind_of_order_is_decided_in_this_method": false}, "notes_on_the_results": {"notes": ["Where the asymmetry is near 1, Vzz's sign and axis say little.", "The remaining notes are on the crystal's structure and ground state.", "The magnetic order is undecided, since the lowest states are too close to rank with confidence.", "The gap depends on the order: in r²SCAN+U and on the same k-points, another state, with opposed spins and no net moment, has a gap that is 0.14 eV wider.", "The electrons with a U may settle in several states, and this is the lowest that a search found in this cell."]}, "run_times": {"this_property": ["r²SCAN+U single point with electric field gradients (40 atoms, 80 k-points, spin-polarised): 81 s on 16 vCPUs (AMD EPYC)."]}}